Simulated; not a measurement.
{"formula": "Na3TiCl6", "space_group": "P2_1/c", "property": "lattice thermal conductivity", "of": {"temperature_K": 600}, "method": {"name": "the phonons' Boltzmann equation with three-phonon, four-phonon and isotope scattering but none by spins, and wave-like tunnelling between branches, on forces from r²SCAN+U", "program": "The DFT code, phono3py 4.13 and FourPhonon 1.3, with our own scripts for the force constants", "known_error": "In our tests near 300 K, some in PBEsol, crystals that were too anharmonic for this method or had imaginary modes came out at 0.3 to 4 times the measured value."}, "notes": ["The crystal is taken as perfectly ordered, and any mixing of its elements on one kind of site, as in a solid solution, would usually lower the conductivity, and greatly if their masses differ widely.", "The forces are those of the ferromagnetic state that was calculated, at 0 K. Heat that the spins carry is left out, and so is their scattering of phonons. That scattering would lower the lattice's part, above all where the spins are disordered. In our test at 300 K, MnF₂, MnO and MnTe, and NiO and Fe₂O₃ with a U, came out at 0.7 to 1.4 times their measured conductivities, but Cr₂O₃ at 3.4 times.", "An element's sites are numbered in the order in which the structure lists them.", "Wavevectors q are in the reciprocal axes of the conventional cell.", "The remaining notes are on the crystal's structure and ground state.", "In our tests on five chlorides and bromides, the gap in r²SCAN with a U was up to 1.5 eV too narrow.", "r²SCAN+U can choose the wrong magnetic order, or give one to a crystal that really has none.", "A U can give moments to a compound with one d electron that really has none, as it does the metal SrVO₃, and VO₂, whose ions really pair."], "caution": "Some of these results are doubtful; see the notes after them.", "values": {"conductivity_W_per_m_K": null}, "structure": {"cell": {"a": 6.637, "b": 7.084, "c": 11.769, "beta": 123.78}, "sites": [["Na", "2a", 0, 0, 0], ["Na", "4e", 0.2099, 0.0857, 0.7445], ["Ti", "2d", 0.5, 0, 0.5], ["Cl", "4e", 0.1343, 0.1775, 0.4356], ["Cl", "4e", 0.2665, 0.7074, 0.4295], ["Cl", "4e", 0.4057, 0.0509, 0.2696]], "relaxed_in": "r²SCAN+U (U = 1.4 eV on Ti)", "starting_structure": "a calculated one from the Materials Project"}, "ground_state": {"method": "r²SCAN+U", "program": "dft", "energy_above_hull_meV_per_atom": 2, "magnetic_order": "ferromagnetic", "kind_of_order_is_decided_in_this_method": false}, "notes_on_the_results": {"notes": ["Those differ slightly, which adds to the error of any difference between the runs, and can by itself fail a check.", "The conductivity isn't settled, since in displacements as large as thermal motion's at 600 K the cubic forces are 35.5% of the harmonic ones, and we trust force constants of the lattice at rest only up to 30%. The fitted force constants give no imaginary phonon.", "Its phonons' widths are on average 33.4% of their frequencies, counting none as over 100%, where we trust this perturbation theory only up to 8%. Without four-phonon scattering, whose calculated rates are unsure once they are so high, the mean width would be 19.1%. The solution itself came to 0.49 W/(m K), as a mean over directions. That and the figures below may be far off, and count as no values. In our tests, crystals that were too anharmonic mostly came out at 0.4 to 0.9 times their measured conductivities, but CuI at 4 times. The force constants were fitted to the forces in 70 randomly displaced supercells, with Born charges found by perturbation theory with PBEsol+U, on the crystal as relaxed in that, with a U of 4 eV on Ti.", "By direction, the solution came to 0.48 W/(m K) along a, 0.50 along b and 0.46 along c, and its principal values are 0.46, 0.49 and 0.50. The lowest lies 10° from c.", "The heat capacity is 1.78 MJ/(m³ K). In displacements as large as classical thermal motion's, the cubic forces are 35% of the harmonic ones. The strongest bonds set that figure, which says little of a loosely held atom. Over all the modes, most of which carry little heat, the phonons' widths are on average 33.4% of their frequencies, and would be 19.1% without four-phonon scattering. Four-phonon collisions make 34% of the scattering of those that carry the heat.", "Half of the heat is carried by phonons below 38 cm⁻¹, and nine tenths below 294, in a spectrum that reaches 347 and whose widest gap runs from 243 to 281. Half is carried by free paths of over 0.93 nm, in modes that hold 0.89% of the heat capacity. Half is carried by phonons that are faster than 1.8 km/s, and half by those that live longer than 0.49 ps. These medians follow whichever modes still carry the heat, so more scattering can raise them.", "By frequency, in steps of 50 cm⁻¹ from zero, the shares of the heat are 59, 12, 7, 7, 6, 2 and 9%. By branch, counted from the lowest at each wavevector, the first 6 carry 21, 17, 19, 2, 2 and 1%, and the other 54 together 38%.", "These are the 8 modes with the largest shares of the heat on this mesh of 315 wavevectors, each with its number of equivalent wavevectors, its frequency, speed and lifetime, and their joint share: branch 3 at q = (1/9, 0, −1/5), ×2, 25 cm⁻¹, 3.9 km/s, 2.5 ps, 3.6%; branch 1 at q = (1/9, 0, −1/5), ×2, 13 cm⁻¹, 2.3 km/s, 6.5 ps, 3.3%; branch 3 at q = (0, 1/7, 0), ×2, 29 cm⁻¹, 4.2 km/s, 1.5 ps, 3.0%; branch 3 at q = (0, 0, 1/5), ×2, 28 cm⁻¹, 4.0 km/s, 1.9 ps, 2.9%; branch 1 at q = (0, 0, 1/5), ×2, 11 cm⁻¹, 2.0 km/s, 6.9 ps, 2.7%; branch 3 at q = (1/9, 0, 0), ×2, 26 cm⁻¹, 3.8 km/s, 1.6 ps, 2.2%; branch 2 at q = (0, 1/7, 1/5), ×4, 25 cm⁻¹, 2.3 km/s, 1.9 ps, 1.7%; branch 2 at q = (1/9, 0, 0), ×2, 16 cm⁻¹, 2.4 km/s, 3.1 ps, 1.7%. The modes nearest Γ also stand for the longer waves that the mesh misses, so their shares, and those of the lowest frequencies, depend on the mesh. The four-phonon rates are sampled at random, so the lifetime and share of a mode that is scattered mostly that way can be far off.", "It would be 13% higher without four-phonon scattering, the same with one isotope of each element, and the same by relaxation times, which treat every collision as resisting the flow. Tunnelling between modes gives 79% of it, or 0.38 W/(m K), which is left out of the shares of the heat above. Our own correction for the longest sound waves, which phono3py's mesh samples poorly, gives 3% of the conductivity. In grains of 100 nm, whose walls scatter every phonon, it is 0.48 W/(m K), or 98% as much. That includes 0.38 W/(m K) of tunnelling, which was calculated again with the walls' scattering added to the modes' widths. Of the heat in those grains, tunnelling aside, half is carried below 39 cm⁻¹ and nine tenths below 296, and the lowest three branches carry 55%. With tunnelling, the conductivity within such a grain is 0.48 W/(m K) along a, 0.50 along b and 0.46 along c. Tunnelling isn't calculated again for the mean values without four-phonon scattering and with one isotope of each element, but is held at 0.38 W/(m K).", "By the fitted force constants, the lowest optical mode at Γ is 43 cm⁻¹, with 68% of its kinetic energy on Cl (36% on Cl1 and 24% on Cl2), 19% on Na (16% on Na2) and 13% on Ti; and the lowest mode of the waves that double the cell, at q = (0, 0, 1/2), is 28 cm⁻¹, with 66% of its kinetic energy on Cl (26% on Cl1 and 20% on Cl3), 21% on Na (15% on Na2) and 13% on Ti. Under 40 cm⁻¹ the fit can be off by tens of cm⁻¹, and can hide a weak instability. A mode can be low because its atoms are heavy, so these shares needn't show which atom is held most loosely.", "At 600 K its phonons are strongly damped. Heat then also shifts their frequencies, which is left out, and can change the value by a third or more.", "A separate calculation of its harmonic spectrum, by frozen waves, found no imaginary mode at its own wavevectors.", "The remaining notes are on the crystal's structure and ground state.", "The magnetic order is undecided, since the lowest states are too close to rank with confidence.", "The gap depends on the order: in r²SCAN+U and on the same k-points, another state, with opposed spins and no net moment, has a gap that is 0.12 eV wider."]}, "run_times": {"this_property": ["Drawing of randomly displaced supercells: 2 s on 4 vCPUs (Intel Xeon).", "r²SCAN+U single point, 59 runs (spin-polarised): from 98 s (60 atoms, 6 k-points) to 17 min (100 atoms, 12 k-points) on 16 vCPUs (AMD EPYC), summing to 4.3 h.", "r²SCAN+U single point (100 atoms, 3 k-points, spin-polarised): 3.1 min on 32 vCPUs (AMD EPYC).", "r²SCAN+U single point, with its SCF unconverged, 10 runs (spin-polarised): from 8.2 min (60 atoms, 2×2×2 k-mesh) to 60 min (100 atoms, 12 k-points) on 16 vCPUs (AMD EPYC), summing to 3.8 h.", "r²SCAN+U single point, 14 runs (spin-polarised): from 18 min (60 atoms, 2×2×2 k-mesh) to 1.8 h (100 atoms, 12 k-points) on 32 vCPUs, summing to 9.0 h.", "PBEsol+U single point, 4 runs (20 atoms, spin-polarised): from 11 s (12 k-points, light settings) to 26 s (24 k-points) on 4 vCPUs (AMD EPYC), summing to 70 s.", "PBEsol+U single point (20 atoms, 90 k-points, spin-polarised): 18 s on 16 vCPUs (AMD EPYC).", "PBEsol+U search for the lowest filling of the orbitals, 2 runs (20 atoms, 8 k-points, spin-polarised, light settings): 19 s to 2.2 min each on 4 vCPUs (AMD EPYC).", "PBEsol+U relaxation (20 atoms, 24 k-points, spin-polarised, 4 steps): 16 s on 16 vCPUs (AMD EPYC).", "PBEsol+U single point with band energies, 3 runs (20 atoms, 90 k-points, spin-polarised): from 15 s (bands at 19 k-points) to 26 s (bands at 74 k-points) on 16 vCPUs (AMD EPYC), summing to 57 s.", "PBEsol+U DFPT permittivity and Born charges with their ground state (20 atoms, 36 k-points, further k-points of its own for the field's response, spin-polarised): 2.8 min on 16 vCPUs (AMD EPYC).", "phono3py and FourPhonon, phonon Boltzmann transport with three-phonon scattering and randomly sampled four-phonon processes, after a fit of force constants to given forces (20 atoms, 315 three-phonon q-points): 4.6 min on 16 vCPUs (Intel Xeon).", "Together these used 424 vCPU-hours."]}}